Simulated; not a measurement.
{"material": "NbGa₃ on AlN(0001)", "family": "contacts to nitride semiconductors", "design": {"semiconductor": "AlN", "face": "(0001)", "contact": "NbGa3"}, "name": "NbGa₃ on AlN(0001)", "semiconductor": "AlN", "semiconductor_face": "(0001)", "contact": "NbGa3", "contact_structure": "relaxed from COD 8107412", "contact_space_group": "I4/mmm", "spin": "none, so any magnetic order is left out", "terminating_element": null, "segregated_element": null, "method": "Periodic cells of alternating semiconductor and contact, each with two interfaces and its own orientation of the contact, which takes the strain. The learned potential PET-MAD chose each cell's endings and arrangement. Our DFT code then relaxed all but the semiconductor's middle in r²SCAN (PAW, 480 eV). A barrier joins r²SCAN's Fermi level to the bulk's HSE06 band edges through the electrostatic potential in that middle, with spin–orbit coupling in the valence edge. It is the named face's, and the interface energy is the mean of that face's and the opposite one's. The interface energy is against the bulk semiconductor and the strained contact, whose strain energy is the learned potential's, at the chemical potentials given, which are in the middle of any range that is left free, and against the pure element for any added atoms. That with no reservoir has each cell at the potentials that favour it least, of those that the two crystals allow. A relaxation has settled once its forces are under 0.12 eV/Å and the next step promises under 0.03 eV, or once they are under 0.35 eV/Å and two steps have gained under 0.03 eV.", "check_against_measurements": {"summary": "This method failed its comparison with measurements on such contacts. Against published electron barriers of 13 contacts on GaN and AlN, it was 1.16 eV off (root mean square), though studies of n-type and p-type layers differ by more than that among themselves. Within one study, the difference between two contacts was 1.00 eV off, which is worse than the 0.42 eV of predicting none. AlGaN₂, BN, most compounds and interface energies are unchecked. That comparison came before the search was made to favour stoichiometric faces, and a rerun of most of its cases was still worse than predicting none. The calculated gaps of GaN and AlN are 3.15 and 5.61 eV, against a measured 3.43 (Liu et al., MRS Proceedings) and 6.02 (Physical Review B 82, 075208, 2010). So these values are this method's, and aren't known to be a real contact's.", "properties": {}}, "notes": ["on this polar face the barrier is rough, as the potential's slope in the semiconductor's middle is followed in a straight line to the face", "every interface is clean and at 0 K; the search lets the outer 3 to 4 Å of each crystal mix, which for a reactive metal can take up most or all of the contact, as that may be only 11 Å thick", "the search is short and can miss the lowest arrangement, and the barriers have no image lowering or band bending", "the k-mesh is shifted to leave out the zone's centre, so states at a band's very edge aren't sampled; a negative barrier means that the Fermi level lies in the band, and its size is rough", "VASP supplied the band edges' small steps from the k-mesh to the true extrema, and the spin–orbit shift", "in choosing the cells, any more or less N than a stoichiometric face has was priced at whichever end of the semiconductor's range of chemical potentials favours it least", "the search could add or remove outer atoms, so the element that meets the contact needn't be the one that usually ends this face"], "electron_barrier_eV": 2.48, "hole_barrier_eV": 3.12, "hse06_band_gap_eV": 5.61, "interface_energy_J_per_m2": 1.87, "interface_energy_with_no_reservoir_J_per_m2": 2.02, "values_are": "means over the cells", "cells_without_a_result": 0, "barrier_standard_error_eV": 0.19, "barrier_standard_error_is": "from these cells' scatter", "chemical_potentials_against_the_elements_eV": {"Al": -1.63, "N": -1.63, "Nb": -0.69, "Ga": -0.23}, "cells": [{"contact_face": "(001)", "contact_strains_percent": [0.4, -3.4], "area_angstrom2": 41.8, "formula": "Al45Ga32N45Nb9", "electron_barrier_eV": 2.67, "hole_barrier_eV": 2.93, "interface_energy_J_per_m2": 1.79, "rough_electron_barrier_at_the_opposite_face_eV": 2.04, "k_mesh": [6, 4, 1], "largest_force_eV_per_angstrom": 0.065, "relaxation_settled": true, "thickest_mixed_layer_angstrom": 0.0, "contact_atoms": 41, "contact_atoms_over_3.6_angstrom_from_the_semiconductors": 30, "structure_from_the_learned_potential": {"lattice_angstrom": [[0.0, 5.38, 0.0], [-7.765, -2.69, 0.0], [-0.161, -1.093, 38.14]], "species": ["Ga", "Ga", "Ga", "Nb", "Nb", "Nb", "Ga", "Ga", "Ga", "Ga", "Ga", "N", "N", "N", "N", "N", "Al", "Al", "Al", "Al", "Al", "N", "N", "N", "N", "N", "Al", "Al", "Al", "Al", "Al", "N", "N", "N", "N", "N", "Al", "Al", "Al", "Al", "Al", "N", "N", "N", "N", "N", "Al", "Al", "Al", "Al", "Al", "N", "N", "N", "N", "N", "Al", "Al", "Al", "Al", "Al", "N", "N", "N", "N", "N", "Al", "Al", "Al", "Al", "Al", "N", "N", "N", "N", "N", "Al", "Al", "Al", "Al", "Al", "N", "N", "N", "N", "N", "Al", "Al", "Al", "Al", "Al", "N", "N", "N", "N", "N", "Al", "Al", "Al", "Al", "Al", "Ga", "Ga", "Ga", "Ga", "Ga", "Ga", "Nb", "Nb", "Nb", "Ga", "Ga", "Ga", "Ga", "Ga", "Ga", "Ga", "Ga", "Ga", "Nb", "Nb", "Nb", "Ga", "Ga", "Ga", "Ga", "Ga", "Ga", "Ga", "Ga", "Ga"], "cartesian_positions_angstrom": [[-5.435, 1.356, -14.395], [-0.295, 1.236, -14.277], [-2.802, 4.15, -14.246], [-2.874, 1.466, -14.334], [-0.23, 3.916, -14.331], [-5.43, -1.335, -14.291], [-1.552, 2.668, -12.267], [-3.528, 0.088, -12.196], [-7.378, 2.64, -12.198], [-4.437, 2.689, -12.223], [-6.442, 0.03, -12.225], [-3.145, -0.009, -10.285], [-1.553, 2.683, -10.307], [-7.729, -2.681, -10.278], [-4.633, 2.68, -10.259], [-6.237, 0.005, -10.259], [-1.554, 4.486, -9.714], [-3.095, 1.788, -9.653], [-4.682, -0.908, -9.649], [-0.008, 1.795, -9.654], [-6.19, 1.787, -9.64], [-1.553, 4.484, -7.825], [-3.099, 1.79, -7.785], [-4.664, -0.9, -7.78], [-0.006, 1.793, -7.784], [-6.208, 1.792, -7.774], [-3.103, -0.004, -7.171], [-1.553, 2.696, -7.168], [-0.005, -0.002, -7.17], [-4.655, 2.687, -7.157], [-6.215, -0.003, -7.157], [-6.213, -0.002, -5.278], [-3.104, -0.002, -5.287], [-4.657, 2.688, -5.278], [-0.003, -0.002, -5.286], [-1.553, 2.693, -5.286], [-0.002, 1.792, -4.672], [-4.658, -0.897, -4.671], [-6.213, 1.793, -4.672], [-1.553, 4.483, -4.67], [-3.104, 1.792, -4.672], [0.0, 1.793, -2.781], [-4.659, -0.897, -2.781], [-6.212, 1.793, -2.781], [-1.553, 4.483, -2.781], [-3.106, 1.793, -2.781], [-6.212, 0.0, -2.193], [-3.106, 0.0, -2.193], [-4.659, 2.69, -2.193], [0.0, 0.0, -2.193], [-1.553, 2.69, -2.193], [-6.212, 0.0, -0.294], [-3.106, 0.0, -0.294], [-4.659, 2.69, -0.294], [0.0, 0.0, -0.294], [-1.553, 2.69, -0.294], [0.0, 1.793, 0.294], [-4.659, -0.897, 0.294], [-6.212, 1.793, 0.294], [-1.553, 4.483, 0.294], [-3.106, 1.793, 0.294], [0.0, 1.793, 2.193], [-4.659, -0.897, 2.193], [-6.212, 1.793, 2.193], [-1.553, 4.483, 2.193], [-3.106, 1.793, 2.193], [-6.212, 0.0, 2.781], [-3.106, 0.0, 2.781], [-4.659, 2.69, 2.781], [0.0, 0.0, 2.781], [-1.553, 2.69, 2.781], [-6.211, 0.0, 4.69], [-3.106, 0.001, 4.69], [-4.658, 2.69, 4.689], [-0.0, -0.0, 4.69], [-1.554, 2.69, 4.689], [-0.0, 1.794, 5.26], [-4.659, -0.897, 5.262], [-6.211, 1.794, 5.26], [-1.554, 4.483, 5.261], [-3.106, 1.794, 5.263], [0.001, 1.795, 7.177], [-6.211, 1.795, 7.177], [-1.554, 4.483, 7.178], [-4.657, -0.896, 7.179], [-3.106, 1.796, 7.183], [-0.001, 5.381, 7.734], [-6.21, 0.001, 7.737], [-3.105, 0.002, 7.737], [-1.55, 2.691, 7.74], [-4.662, 2.691, 7.742], [-0.008, 5.373, 9.651], [-6.204, -0.006, 9.656], [-3.104, 0.001, 9.665], [-1.546, 2.685, 9.672], [-4.669, 2.686, 9.674], [-1.553, 4.481, 10.242], [-4.656, -0.898, 10.247], [-6.23, 1.777, 10.252], [-7.751, -0.917, 10.249], [-3.106, 1.788, 10.249], [-6.911, -1.112, 12.841], [-6.856, 1.583, 12.847], [-1.725, 1.587, 12.847], [-4.273, 1.589, 12.848], [-1.703, 4.301, 12.856], [-4.308, -1.077, 12.859], [-0.417, 2.958, 15.07], [-5.59, 2.954, 15.072], [-3.003, 0.245, 15.092], [-0.414, 0.259, 14.891], [-5.591, 0.259, 14.893], [-3.003, 2.945, 14.92], [-4.298, -1.088, 17.23], [-1.709, 1.598, 17.232], [-6.887, 1.605, 17.224], [-4.298, 1.598, 17.234], [-1.709, 4.291, 17.23], [-6.886, -1.084, 17.226], [-0.415, 0.243, 19.445], [-5.594, 0.259, 19.443], [-3.006, 2.961, 19.447], [-5.593, 2.948, 19.4], [-3.005, 0.268, 19.415], [-0.418, 2.937, 19.404], [-6.892, -1.119, 21.612], [-4.294, 1.637, 21.616], [-1.712, 4.288, 21.641], [-6.891, 1.588, 21.632], [-4.296, -1.073, 21.635], [-1.71, 1.601, 21.614]]}, "structure_relaxed_in_r2scan": {"lattice_angstrom": [[0.0, 5.38, 0.0], [-7.765, -2.69, 0.0], [-0.154, -1.116, 38.158]], "species": ["Ga", "Ga", "Ga", "Nb", "Nb", "Nb", "Ga", "Ga", "Ga", "Ga", "Ga", "N", "N", "N", "N", "N", "Al", "Al", "Al", "Al", "Al", "N", "N", "N", "N", "N", "Al", "Al", "Al", "Al", "Al", "N", "N", "N", "N", "N", "Al", "Al", "Al", "Al", "Al", "N", "N", "N", "N", "N", "Al", "Al", "Al", "Al", "Al", "N", "N", "N", "N", "N", "Al", "Al", "Al", "Al", "Al", "N", "N", "N", "N", "N", "Al", "Al", "Al", "Al", "Al", "N", "N", "N", "N", "N", "Al", "Al", "Al", "Al", "Al", "N", "N", "N", "N", "N", "Al", "Al", "Al", "Al", "Al", "N", "N", "N", "N", "N", "Al", "Al", "Al", "Al", "Al", "Ga", "Ga", "Ga", "Ga", "Ga", "Ga", "Nb", "Nb", "Nb", "Ga", "Ga", "Ga", "Ga", "Ga", "Ga", "Ga", "Ga", "Ga", "Nb", "Nb", "Nb", "Ga", "Ga", "Ga", "Ga", "Ga", "Ga", "Ga", "Ga", "Ga"], "cartesian_positions_angstrom": [[-5.437, 1.363, -14.473], [-0.286, 1.264, -14.15], [-2.81, 4.133, -14.086], [-2.866, 1.45, -14.318], [-0.243, 3.953, -14.32], [-5.427, -1.325, -14.221], [-1.538, 2.653, -12.261], [-3.676, 0.175, -12.185], [-7.227, 2.573, -12.192], [-4.548, 2.63, -12.164], [-6.367, 0.099, -12.167], [-3.149, -0.006, -10.273], [-1.552, 2.68, -10.287], [-7.722, -2.677, -10.266], [-4.62, 2.699, -10.172], [-6.241, -0.002, -10.174], [-1.551, 4.492, -9.75], [-3.089, 1.785, -9.654], [-4.674, -0.899, -9.628], [-0.01, 1.79, -9.654], [-6.19, 1.793, -9.629], [-1.553, 4.484, -7.817], [-3.095, 1.788, -7.758], [-4.66, -0.894, -7.737], [-0.011, 1.79, -7.756], [-6.21, 1.796, -7.741], [-3.096, -0.004, -7.173], [-1.553, 2.699, -7.176], [-0.009, -0.002, -7.175], [-4.652, 2.688, -7.163], [-6.219, -0.002, -7.162], [-6.214, -0.002, -5.266], [-3.101, -0.001, -5.274], [-4.656, 2.687, -5.266], [-0.005, -0.002, -5.275], [-1.553, 2.696, -5.276], [-0.003, 1.793, -4.68], [-4.657, -0.897, -4.68], [-6.214, 1.793, -4.681], [-1.553, 4.484, -4.674], [-3.103, 1.793, -4.68], [0.0, 1.793, -2.781], [-4.659, -0.897, -2.781], [-6.212, 1.793, -2.781], [-1.553, 4.483, -2.781], [-3.106, 1.793, -2.781], [-6.212, 0.0, -2.193], [-3.106, 0.0, -2.193], [-4.659, 2.69, -2.193], [0.0, 0.0, -2.193], [-1.553, 2.69, -2.193], [-6.212, 0.0, -0.294], [-3.106, 0.0, -0.294], [-4.659, 2.69, -0.294], [0.0, 0.0, -0.294], [-1.553, 2.69, -0.294], [0.0, 1.793, 0.294], [-4.659, -0.897, 0.294], [-6.212, 1.793, 0.294], [-1.553, 4.483, 0.294], [-3.106, 1.793, 0.294], [0.0, 1.793, 2.193], [-4.659, -0.897, 2.193], [-6.212, 1.793, 2.193], [-1.553, 4.483, 2.193], [-3.106, 1.793, 2.193], [-6.212, 0.0, 2.781], [-3.106, 0.0, 2.781], [-4.659, 2.69, 2.781], [0.0, 0.0, 2.781], [-1.553, 2.69, 2.781], [-6.212, 0.002, 4.679], [-3.106, 0.003, 4.68], [-4.658, 2.691, 4.678], [-0.001, 0.002, 4.68], [-1.554, 2.691, 4.678], [-0.001, 1.796, 5.271], [-4.658, -0.895, 5.27], [-6.212, 1.796, 5.27], [-1.554, 4.484, 5.272], [-3.106, 1.796, 5.274], [-0.001, 1.799, 7.17], [-6.213, 1.798, 7.167], [-1.555, 4.483, 7.17], [-4.658, -0.894, 7.168], [-3.107, 1.798, 7.175], [-0.004, 5.383, 7.757], [-6.209, 0.005, 7.758], [-3.106, 0.004, 7.761], [-1.553, 2.692, 7.771], [-4.662, 2.694, 7.764], [-0.01, 5.379, 9.651], [-6.203, 0.002, 9.653], [-3.105, 0.001, 9.66], [-1.552, 2.684, 9.684], [-4.668, 2.692, 9.67], [-1.555, 4.485, 10.274], [-4.656, -0.894, 10.275], [-6.228, 1.785, 10.274], [-7.748, -0.912, 10.276], [-3.117, 1.78, 10.289], [-6.917, -1.107, 12.792], [-6.847, 1.59, 12.811], [-1.719, 1.56, 12.834], [-4.267, 1.554, 12.804], [-1.696, 4.266, 12.838], [-4.318, -1.123, 12.837], [-0.413, 2.945, 15.096], [-5.585, 2.935, 15.085], [-3.002, 0.224, 15.094], [-0.407, 0.252, 14.878], [-5.593, 0.246, 14.869], [-3.001, 2.912, 14.907], [-4.295, -1.101, 17.241], [-1.705, 1.589, 17.252], [-6.883, 1.584, 17.242], [-4.295, 1.585, 17.254], [-1.705, 4.278, 17.255], [-6.883, -1.102, 17.252], [-0.408, 0.243, 19.477], [-5.589, 0.242, 19.479], [-3.005, 2.935, 19.477], [-5.588, 2.932, 19.409], [-2.996, 0.246, 19.442], [-0.417, 2.933, 19.439], [-6.894, -1.124, 21.64], [-4.283, 1.618, 21.645], [-1.708, 4.276, 21.68], [-6.9, 1.599, 21.646], [-4.274, -1.113, 21.653], [-1.709, 1.593, 21.678]]}}, {"contact_face": "(110)", "contact_strains_percent": [6.9, 0.4], "area_angstrom2": 25.1, "formula": "Al27Ga13N27Nb4", "electron_barrier_eV": 2.29, "hole_barrier_eV": 3.32, "interface_energy_J_per_m2": 1.95, "rough_electron_barrier_at_the_opposite_face_eV": 2.43, "k_mesh": [6, 6, 1], "largest_force_eV_per_angstrom": 0.116, "relaxation_settled": true, "thickest_mixed_layer_angstrom": 0.0, "contact_atoms": 17, "contact_atoms_over_3.6_angstrom_from_the_semiconductors": 10, "structure_from_the_learned_potential": {"lattice_angstrom": [[0.0, 5.38, 0.0], [-4.659, -2.69, 0.0], [-2.054, -1.66, 34.255]], "species": ["Ga", "Ga", "Ga", "N", "N", "N", "Al", "Al", "Al", "N", "N", "N", "Al", "Al", "Al", "N", "N", "N", "Al", "Al", "Al", "N", "N", "N", "Al", "Al", "Al", "N", "N", "N", "Al", "Al", "Al", "N", "N", "N", "Al", "Al", "Al", "N", "N", "N", "Al", "Al", "Al", "N", "N", "N", "Al", "Al", "Al", "N", "N", "N", "Al", "Al", "Al", "Nb", "Ga", "Ga", "Ga", "Ga", "Nb", "Ga", "Ga", "Ga", "Nb", "Ga", "Ga", "Ga", "Nb"], "cartesian_positions_angstrom": [[-3.328, 0.052, -12.384], [-4.522, -2.378, -12.158], [-1.486, 2.339, -12.131], [-3.11, -0.003, -10.329], [0.001, 0.008, -10.242], [-1.552, 2.676, -10.226], [-1.566, -0.892, -9.697], [-3.112, 1.774, -9.655], [-4.642, -0.886, -9.633], [-1.558, -0.894, -7.8], [-3.108, 1.784, -7.778], [-4.652, -0.894, -7.764], [-1.555, 2.693, -7.173], [-0.004, -0.004, -7.17], [-3.101, -0.003, -7.155], [-3.103, -0.001, -5.272], [-0.002, -0.003, -5.281], [-1.554, 2.691, -5.283], [-0.001, 1.792, -4.676], [-1.552, 4.481, -4.671], [-3.106, 1.794, -4.674], [0.0, 1.793, -2.781], [-1.553, 4.483, -2.781], [-3.106, 1.793, -2.781], [-3.106, 0.0, -2.193], [0.0, 0.0, -2.193], [-1.553, 2.69, -2.193], [-3.106, 0.0, -0.294], [0.0, 0.0, -0.294], [-1.553, 2.69, -0.294], [0.0, 1.793, 0.294], [-1.553, 4.483, 0.294], [-3.106, 1.793, 0.294], [0.0, 1.793, 2.193], [-1.553, 4.483, 2.193], [-3.106, 1.793, 2.193], [-3.106, 0.0, 2.781], [0.0, 0.0, 2.781], [-1.553, 2.69, 2.781], [-3.106, 0.002, 4.696], [0.001, -0.0, 4.696], [-1.554, 2.689, 4.688], [-0.004, 1.796, 5.257], [-1.553, 4.479, 5.257], [-3.103, 1.796, 5.263], [-0.009, 1.801, 7.175], [-1.552, 4.473, 7.175], [-3.097, 1.799, 7.192], [-3.104, -0.007, 7.72], [-0.007, 0.007, 7.72], [-1.548, 2.694, 7.752], [-3.102, -0.013, 9.629], [-0.012, 0.013, 9.628], [-1.548, 2.695, 9.753], [-3.144, 1.774, 10.165], [-1.551, -0.855, 10.256], [-4.622, -0.912, 10.257], [-1.608, 2.656, 12.451], [-3.922, 1.32, 12.589], [-1.561, -0.098, 12.965], [-3.971, -1.304, 12.97], [-2.854, 1.969, 14.793], [-0.537, 3.277, 14.94], [-2.848, -0.738, 16.072], [-0.506, 0.597, 16.074], [-0.512, 3.334, 17.517], [-2.821, 1.953, 17.483], [-0.583, 0.646, 18.847], [-2.854, -0.678, 18.782], [-3.058, 2.368, 20.208], [-0.492, 3.279, 20.092]]}, "structure_relaxed_in_r2scan": {"lattice_angstrom": [[0.0, 5.38, 0.0], [-4.659, -2.69, 0.0], [-2.24, -1.433, 34.336]], "species": ["Ga", "Ga", "Ga", "N", "N", "N", "Al", "Al", "Al", "N", "N", "N", "Al", "Al", "Al", "N", "N", "N", "Al", "Al", "Al", "N", "N", "N", "Al", "Al", "Al", "N", "N", "N", "Al", "Al", "Al", "N", "N", "N", "Al", "Al", "Al", "N", "N", "N", "Al", "Al", "Al", "N", "N", "N", "Al", "Al", "Al", "N", "N", "N", "Al", "Al", "Al", "Nb", "Ga", "Ga", "Ga", "Ga", "Nb", "Ga", "Ga", "Ga", "Nb", "Ga", "Ga", "Ga", "Nb"], "cartesian_positions_angstrom": [[-3.37, 0.087, -12.304], [-4.433, -2.332, -12.2], [-1.508, 2.293, -12.092], [-3.108, 0.008, -10.266], [0.005, 0.006, -10.234], [-1.554, 2.679, -10.187], [-1.556, -0.886, -9.696], [-3.118, 1.785, -9.646], [-4.642, -0.896, -9.637], [-1.553, -0.893, -7.776], [-3.108, 1.788, -7.75], [-4.652, -0.898, -7.744], [-1.552, 2.694, -7.177], [-0.003, -0.004, -7.169], [-3.1, -0.004, -7.164], [-3.102, 0.0, -5.265], [-0.002, -0.002, -5.269], [-1.551, 2.69, -5.273], [0.001, 1.792, -4.684], [-1.552, 4.48, -4.679], [-3.105, 1.794, -4.683], [0.0, 1.793, -2.781], [-1.553, 4.483, -2.781], [-3.106, 1.793, -2.781], [-3.106, 0.0, -2.193], [0.0, 0.0, -2.193], [-1.553, 2.69, -2.193], [-3.106, 0.0, -0.294], [0.0, 0.0, -0.294], [-1.553, 2.69, -0.294], [0.0, 1.793, 0.294], [-1.553, 4.483, 0.294], [-3.106, 1.793, 0.294], [0.0, 1.793, 2.193], [-1.553, 4.483, 2.193], [-3.106, 1.793, 2.193], [-3.106, 0.0, 2.781], [0.0, 0.0, 2.781], [-1.553, 2.69, 2.781], [-3.108, 0.002, 4.681], [-0.002, 0.0, 4.682], [-1.556, 2.69, 4.68], [-0.002, 1.795, 5.269], [-1.556, 4.483, 5.269], [-3.108, 1.795, 5.274], [-0.006, 1.799, 7.166], [-1.555, 4.482, 7.167], [-3.11, 1.795, 7.178], [-3.108, -0.005, 7.761], [-0.009, 0.008, 7.759], [-1.554, 2.693, 7.762], [-3.105, -0.008, 9.654], [-0.012, 0.014, 9.651], [-1.555, 2.692, 9.68], [-3.128, 1.787, 10.231], [-1.55, -0.883, 10.298], [-4.651, -0.894, 10.299], [-1.66, 2.648, 12.598], [-3.97, 1.317, 12.668], [-1.623, -0.089, 13.045], [-4.018, -1.317, 13.052], [-2.894, 1.978, 14.948], [-0.593, 3.293, 15.078], [-2.915, -0.71, 16.189], [-0.566, 0.623, 16.196], [-0.599, 3.439, 17.631], [-2.874, 2.018, 17.679], [-0.646, 0.7, 19.003], [-2.917, -0.632, 18.952], [-3.154, 2.421, 20.351], [-0.619, 3.299, 20.188]]}}], "notes_on_the_results": {"notes": ["the search could add or remove atoms at the chemical potentials given, as if from a reservoir, and the interface energy includes what that gained; had the two crystals been their only source, with pure elements left over, the same cells would give 2.02 J/m², or less if those elements reacted in turn"]}, "run_times": ["structure search with the learned potential PET-MAD, 2 runs (71 to 131 atoms): 348 to 520 s each on 16 vCPUs (AMD EPYC).", "r²SCAN relaxation in our DFT code, 2 runs (71 to 131 atoms): 153 to 199 s each on 16 vCPUs (AMD EPYC).", "r²SCAN single point in our DFT code (131 atoms): 360 s on 16 vCPUs (AMD EPYC).", "r²SCAN single point in our DFT code (71 atoms): 36 s on 16 vCPUs (AMD EPYC)."]}